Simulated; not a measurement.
{"formula": "Na3Cr3SnSe8", "space_group": "R-3m", "property": "relaxed structure and formation energy", "method": {"name": "r²SCAN", "program": "dft", "known_error": "On compounds other than oxides and halides in our tests, it missed measured formation enthalpies by 0.06 eV per atom and volumes by 1.6% on average. Its competing phases and elements may have used any of our builds. Put on one zero, their energies agreed within 0.13 meV per atom in nine of ten, but about one magnetic run in fifty ended in another state."}, "notes": ["A learned potential took the relaxation's first steps, and DFT finished it. No distortion of lower symmetry was looked for, except any that an order of spins or orbitals brings, so the crystal may be unstable against one.", "The values with spin–orbit coupling rest on a further run, with no atom moved and the spins started along c. All the others leave it out.", "The hull is built from a list of measured and predicted phases of these elements, in the same method. Most of those were relaxed by a learned potential and then loosely by DFT, which in a few left the potential's cell as it was.", "In our tests the cohesive energies of 22 transition metals missed by 0.4 eV per atom on average, and a compound carries its elements' errors in proportion.", "A label such as Se1 counts that element's sites, in the structure's order.", "Our list of phases has no other structure of this formula, so none was compared.", "Its two gaps alone don't show whether spin–orbit coupling has inverted the bands.", "r²SCAN can choose the wrong magnetic order, or give one to a crystal that really has none."], "caution": "Some of these results are doubtful; see the notes after them.", "structure": {"cell": {"a": 7.535, "c": 20.605}, "sites": [["Na", "9d", 0.5, 0, 0.5], ["Cr", "9e", 0.5, 0, 0], ["Sn", "3a", 0, 0, 0], ["Se", "6c", 0, 0, 0.2664], ["Se", "18h", 0.1591, 0.8409, 0.5967]], "relaxed_in": "r²SCAN", "before_relaxation": {"source": "a calculated one from the Alexandria database", "space_group": "R-3m", "cell": {"a": 7.575, "c": 20.809}, "sites": [["Na", "9d", 0.5, 0, 0.5], ["Cr", "9e", 0.5, 0, 0], ["Sn", "3a", 0, 0, 0], ["Se", "6c", 0, 0, 0.2674], ["Se", "18h", 0.1569, 0.8431, 0.5974]]}}, "values": {"formation_energy_eV_per_atom": -0.977, "energy_above_hull_meV_per_atom": 2, "cohesive_energy_eV_per_atom": 3.46, "band_gap_eV": 0.27, "gap_is_direct": false, "least_direct_gap_eV": 0.37, "density_g_per_cm3": 4.8, "volume_Å3_per_atom": 22.51, "magnetic_order": "ferromagnetic", "kind_of_order_is_decided_in_this_method": false, "net_moment_μB_per_formula_unit": 9.0, "formation_energy_with_spin_orbit_eV_per_atom": -0.975, "band_gap_with_spin_orbit_eV": 0.15, "dimensions_of_bonding": 3, "is_polar": false, "nearest_neighbours_Å": {"Cr–Se": 2.57, "Sn–Se": 2.69, "Na–Se": 2.99}, "neighbours": {"Na": "6 Se at 2.99 Å [NaSe₆ octahedron, angles 78 to 102°]", "Cr": "6 Se (4 at 2.57 and 2 at 2.58 Å) [CrSe₆ octahedron, angles 86 to 94°]", "Sn": "6 Se at 2.69 Å [SnSe₆ octahedron, angles 86 to 94°]", "Se1": "3 Cr at 2.58 Å and 3 Na at 2.99 Å", "Se2": "2 Cr at 2.57 Å, 1 Sn at 2.69 Å and 2 Na at 2.99 Å"}, "shortest_distances_of_other_pairs_Å": {"Na–Na": 3.77, "Cr–Cr": 3.77, "Cr–Sn": 3.77}, "lowest_mixture_of_other_formulas": [{"formula": "Na2Cr2SnSe6", "space_group": "C2/m", "share_of_atoms": 0.733, "formation_energy_eV_per_atom": -0.933, "structure_is_from": "Alexandria"}, {"formula": "NaCrSe2", "space_group": "R-3m", "share_of_atoms": 0.267, "formation_energy_eV_per_atom": -1.105, "structure_is_from": "the Materials Project"}], "energy_above_that_mixture_meV_per_atom": 2}, "notes_on_the_results": {"notes": ["Through its 6 Se, Na shares edges with 4 Na, 4 Cr and 2 Sn, and corners with 6 Cr. Through its 6 Se, Cr shares edges with 4 Na, 4 Cr and 2 Sn, and corners with 6 Na. Through its 6 Se, Sn shares edges with 6 Na and 6 Cr.", "The formation energy is relative to bcc Na, antiferromagnetic bcc Cr, grey Sn and trigonal Se.", "The relaxed crystal is itself among the listed phases, one from Alexandria.", "The magnetic order is undecided, since the lowest states are too close to rank with confidence.", "The gap depends on the order: in r²SCAN and on the same k-points, another state, with opposed spins and no net moment, has a gap that is 0.12 eV wider.", "The band gap runs from the top of the valence bands at a point near k = (0.05, 0, 0.05) in the majority spin to the bottom of the conduction bands at Γ in the other. At their nearest, the two edges' k-points lie 0.05 Å⁻¹ apart. The least direct gap within one spin lies at Γ. Here k is in the reciprocal axes of the conventional cell.", "Calculated moments can open a gap as narrow as this crystal's in one that is really a metal, as r²SCAN's do in TaSe₂, though a real gap may also be wider."]}, "run_times": {"relaxation_and_ground_state": ["The learned potential PET-OMat, first guess at the structure, which DFT may not use (15 atoms): 6 s on 4 vCPUs (AMD EPYC).", "r²SCAN single point, 3 runs (15 atoms): from 15 s (4×4×4 k-mesh, light settings) to 26 s (4×4×4 k-mesh, spin-polarised, light settings) on 4 vCPUs (Intel Xeon), summing to 63 s.", "r²SCAN single point, 12 runs (spin-polarised): from 5 s (15 atoms, 4×4×4 k-mesh, light settings) to 4.3 min (60 atoms, 64 k-points) on 16 vCPUs, summing to 10 min.", "r²SCAN relaxation, 3 runs (spin-polarised, 4 steps): from 23 s (15 atoms, 4×4×4 k-mesh) to 70 s (30 atoms, 30 k-points) on 16 vCPUs (Intel Xeon), summing to 2.6 min.", "r²SCAN single point with band energies, 2 runs (15 atoms, 256 k-points, spin-polarised): 33 s (bands at 60 k-points) and 34 s (bands at 3 k-points) on 16 vCPUs (Intel Xeon).", "r²SCAN single point with band energies (15 atoms, 50 k-points, bands at 11 k-points, spin-polarised): 36 s on 4 vCPUs (Intel Xeon).", "r²SCAN+SOC single point with band energies, 2 runs (15 atoms, 50 k-points): 35 s (with a search for the band edges over many further k-points) and 56 s (bands at 11 k-points) on 16 vCPUs.", "Together these used 4.2 vCPU-hours."]}}